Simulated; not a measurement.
{"formula": "Ba2Ti6O11N2", "space_group": "Cm", "property": "band gap", "method": {"name": "HSE06, without phonons or spin–orbit coupling, but for the values that name the coupling", "program": "dft", "known_error": "In our tests on 25 oxides of early transition metals to which it gave 2 to 4 eV, HSE06 missed the measured gap, mostly an edge of absorption, by 0.4 eV on average, and was usually too wide."}, "notes": ["Coordinates of k are in the reciprocal axes of the conventional cell."], "caution": "The crystal's structure or ground state is in some doubt; see the notes after the results.", "structure": {"cell": {"a": 15.396, "b": 3.874, "c": 9.194, "beta": 97.98}, "sites": [["Ba", "2a", 0, 0, 0], ["Ba", "2a", 0.099, 0, 0.5383], ["Ti", "2a", 0.3026, 0, 0.9843], ["Ti", "2a", 0.3832, 0, 0.3237], ["Ti", "2a", 0.435, 0, 0.6761], ["Ti", "2a", 0.6652, 0, 0.8581], ["Ti", "2a", 0.7226, 0, 0.2031], ["Ti", "2a", 0.7901, 0, 0.5362], ["O", "2a", 0.2546, 0, 0.1928], ["O", "2a", 0.3079, 0, 0.5186], ["O", "2a", 0.3838, 0, 0.8536], ["O", "2a", 0.4262, 0, 0.1552], ["O", "2a", 0.4762, 0, 0.4687], ["O", "2a", 0.6263, 0, 0.067], ["O", "2a", 0.6834, 0, 0.3806], ["O", "2a", 0.718, 0, 0.6711], ["O", "2a", 0.7952, 0, 0.0152], ["O", "2a", 0.8494, 0, 0.3356], ["O", "2a", 0.909, 0, 0.6475], ["N", "2a", 0.1918, 0, 0.8751], ["N", "2a", 0.549, 0, 0.7643]], "relaxed_in": "r²SCAN", "starting_structure": "a calculated one from the Alexandria database"}, "values": {"band_gap_eV": 3.52, "gap_type": "indirect", "valence_top_at": "Γ", "conduction_bottom_at": "zone-boundary point k = (1, 0, −0.5)", "least_direct_gap_eV": 3.55, "least_direct_gap_at": "zone-boundary point k = (0, 0, 0.5)", "band_gap_with_spin_orbit_eV": 3.51}, "ground_state": {"method": "r²SCAN", "program": "dft", "energy_above_hull_meV_per_atom": 26, "band_gap_eV": 2.53, "magnetic_order": "none"}, "notes_on_the_results": {"notes": ["The gap with spin–orbit coupling is HSE06's, less the 0.01 eV that the coupling takes from the gap in r²SCAN on this structure.", "The remaining notes are on the crystal's structure and ground state.", "Another structure of this formula, one from the Materials Project in space group Cm too but with its atoms arranged differently, lies 10 meV per atom below the crystal."]}, "run_times": {"this_property": ["HSE06 single point with band energies (21 atoms, 36 k-points, bands at 4 k-points): 34 s on 16 vCPUs (AMD EPYC).", "r²SCAN+SOC single point with band energies (21 atoms, 36 k-points, with a search for the band edges over many further k-points): 99 s on 16 vCPUs (AMD EPYC).", "Together these used 35 vCPU-minutes.", "Of these, the runs added for a study of the band edges with spin–orbit coupling (methods run: r²SCAN+SOC) used 26 vCPU-minutes.", "A calculation may also rest on runs that weren't added for it."]}}